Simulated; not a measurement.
{"series": "ZrO2 with 2n La on cation sites and n anion vacancies, in a cell of 32 formula units, as a (001) film at 0% strain", "what_changes": "the number n", "about": "These values are gathered from the members' own records, and the series may have further members that aren't given here. A pair of members is compared in the methods that have both. The methods disagree on it if two put it in opposite orders, each by more than any stated margin, and it's otherwise too close to tell if one is within that margin. Signs are counted likewise. A percentage is null where the mean size is within the margin. Agreement between methods doesn't show that they're right.", "quantities": [{"quantity": "the monoclinic (P2₁/c) phase's energy over that of the polar phase in the film's named orientation, in meV per formula unit", "methods_and_checks": ["DFT, from structures that the learned potential PET-MAD proposed. Each semilocal functional has its own relaxations, and any other method is a single point on those of r²SCAN+rVV10. A film is a bulk cell, strained from its own composition's stress-free polar phase. This phase takes its lowest orientation on that plane in r²SCAN+rVV10, while the polar one that it's set against isn't turned. The other methods mostly keep that orientation, which needn't be their lowest. The nearest checks against measurements follow, for r²SCAN+rVV10. The tetragonal phase's energy over the monoclinic's at 0 K, against the heats of that change in hot HfO2 and ZrO2: 28% too high on 2 values (mark 30%); the change is 98% off. This missed our marks. Whether the dopants with which one lab found a high remanent polarisation (Y, La, Sr, Ba, Nd, Sm and Er) favour polar over monoclinic HfO2, at 6.25%, more than those with a low one (Al, Ga, In, Mg, Co and Ni): 42 of 42 pairs go the right way. This met our marks. The order within either group wasn't tested. Which way HfO2's phases move with more Y, Sr, Ba, Mg or Ce, against experiment: 5 of 6 go the right way. This met our marks. The wrong one is Mg's."], "members": [{"member": "n = 0 (Zr32O64)", "r²SCAN+rVV10": -30.3, "r²SCAN": -43.7, "PBEsol": -47.5, "LDA": -35.6, "HSE06": -52.7, "RPA@r²SCAN": -34.1}, {"member": "n = 1 (Zr30La2O63)", "r²SCAN+rVV10": -6.7, "r²SCAN": -18.3, "PBEsol": -22.1, "LDA": -10.5, "HSE06": -26.7}, {"member": "n = 2 (Zr28La4O62)", "note": "The polar phase isn't kept in LDA. Its own record lists a doubt. The cell that is listed as the polar phase is strongly distorted, and lies 39% of the way to the tetragonal phase.", "r²SCAN": -2.9, "PBEsol": -0.5, "HSE06": -13.8}]}, {"quantity": "the tetragonal (P4₂/nmc) phase's energy over that of the polar phase in the film's named orientation, in meV per formula unit", "methods_and_checks": ["DFT, from structures that the learned potential PET-MAD proposed. Each semilocal functional has its own relaxations, and any other method is a single point on those of r²SCAN+rVV10. A film is a bulk cell, strained from its own composition's stress-free polar phase. This phase takes its lowest orientation on that plane in r²SCAN+rVV10, while the polar one that it's set against isn't turned. The other methods mostly keep that orientation, which needn't be their lowest. The nearest checks against measurements follow, for r²SCAN+rVV10. The tetragonal phase's energy over the monoclinic's at 0 K, against the heats of that change in hot HfO2 and ZrO2: 28% too high on 2 values (mark 30%); the change is 98% off. This missed our marks. Whether the dopants with which one lab found a high remanent polarisation (Y, La, Sr, Ba, Nd, Sm and Er) favour polar over monoclinic HfO2, at 6.25%, more than those with a low one (Al, Ga, In, Mg, Co and Ni): 42 of 42 pairs go the right way. This met our marks. The order within either group wasn't tested. Which way HfO2's phases move with more Y, Sr, Ba, Mg or Ce, against experiment: 5 of 6 go the right way. This met our marks. The wrong one is Mg's."], "members": [{"member": "n = 0 (Zr32O64)", "r²SCAN+rVV10": 32.5, "r²SCAN": 34.5, "PBEsol": 32.9, "LDA": 22.7, "HSE06": 37.0, "RPA@r²SCAN": 35.2}, {"member": "n = 1 (Zr30La2O63)", "r²SCAN+rVV10": 6.2, "r²SCAN": 8.3, "PBEsol": 6.4, "LDA": -4.2, "HSE06": 8.9}, {"member": "n = 2 (Zr28La4O62)", "note": "The polar phase isn't kept in LDA. Its own record lists a doubt. The cell that is listed as the polar phase is strongly distorted, and lies 39% of the way to the tetragonal phase. Of the Hf and Zr that could have eight bonds in the tetragonal cell, fewer keep them in r²SCAN (24%) than in r²SCAN+rVV10 (76%). So that cell has distorted there, and part of the difference between the functionals is one of structure.", "PBEsol": -26.6, "HSE06": -21.1}]}, {"quantity": "the best-oriented polar phase's energy over that of the polar phase in the film's named orientation, in meV per formula unit", "methods_and_checks": ["DFT, from structures that the learned potential PET-MAD proposed. Each semilocal functional has its own relaxations, and any other method is a single point on those of r²SCAN+rVV10. A film is a bulk cell, strained from its own composition's stress-free polar phase. This phase takes its lowest orientation on that plane in r²SCAN+rVV10, while the polar one that it's set against isn't turned. The other methods mostly keep that orientation, which needn't be their lowest. The nearest checks against measurements follow, for r²SCAN+rVV10. The tetragonal phase's energy over the monoclinic's at 0 K, against the heats of that change in hot HfO2 and ZrO2: 28% too high on 2 values (mark 30%); the change is 98% off. This missed our marks. Whether the dopants with which one lab found a high remanent polarisation (Y, La, Sr, Ba, Nd, Sm and Er) favour polar over monoclinic HfO2, at 6.25%, more than those with a low one (Al, Ga, In, Mg, Co and Ni): 42 of 42 pairs go the right way. This met our marks. The order within either group wasn't tested. Which way HfO2's phases move with more Y, Sr, Ba, Mg or Ce, against experiment: 5 of 6 go the right way. This met our marks. The wrong one is Mg's."], "members": [{"member": "n = 0 (Zr32O64)", "r²SCAN+rVV10": 0.0, "r²SCAN": 0.0, "PBEsol": 0.0, "LDA": 0.0, "HSE06": 0.0, "RPA@r²SCAN": 0.0}, {"member": "n = 1 (Zr30La2O63)", "r²SCAN+rVV10": 0.0, "r²SCAN": 0.0, "PBEsol": 0.0, "LDA": 0.0, "HSE06": 0.0}, {"member": "n = 2 (Zr28La4O62)", "note": "The polar phase isn't kept in LDA. Its own record lists a doubt. The cell that is listed as the polar phase is strongly distorted, and lies 39% of the way to the tetragonal phase. The cell that is listed as the best-oriented polar phase is strongly distorted, and lies 39% of the way to the tetragonal phase. In LDA, the best-oriented polar phase relaxed to a structure nearer to the tetragonal phase.", "r²SCAN+rVV10": 0.0, "r²SCAN": 0.0, "PBEsol": 0.0, "HSE06": 0.0}], "agreement": {"margin": 2.0, "all methods": {"on_each_member's_sign": {"agree": 0, "disagree": 0, "too_close_to_tell": 3}, "on_each_pair's_order": {"agree": 0, "disagree": 0, "too_close_to_tell": 3}}, "r²SCAN against r²SCAN+rVV10": {"on_each_member's_sign": {"agree": 0, "disagree": 0, "too_close_to_tell": 3}, "on_each_pair's_order": {"agree": 0, "disagree": 0, "too_close_to_tell": 3}, "mean_difference": 0.0, "mean_absolute_difference_as_percent_of_the_mean_size": null, "mean_absolute_difference_in_changes_between_members_as_percent_of_their_mean_size": null}, "PBEsol against r²SCAN+rVV10": {"on_each_member's_sign": {"agree": 0, "disagree": 0, "too_close_to_tell": 3}, "on_each_pair's_order": {"agree": 0, "disagree": 0, "too_close_to_tell": 3}, "mean_difference": 0.0, "mean_absolute_difference_as_percent_of_the_mean_size": null, "mean_absolute_difference_in_changes_between_members_as_percent_of_their_mean_size": null}, "HSE06 against r²SCAN+rVV10": {"on_each_member's_sign": {"agree": 0, "disagree": 0, "too_close_to_tell": 3}, "on_each_pair's_order": {"agree": 0, "disagree": 0, "too_close_to_tell": 3}, "mean_difference": 0.0, "mean_absolute_difference_as_percent_of_the_mean_size": null, "mean_absolute_difference_in_changes_between_members_as_percent_of_their_mean_size": null}, "LDA against r²SCAN+rVV10": {"on_each_member's_sign": {"agree": 0, "disagree": 0, "too_close_to_tell": 2}, "on_each_pair's_order": {"agree": 0, "disagree": 0, "too_close_to_tell": 1}, "mean_difference": 0.0, "mean_absolute_difference_as_percent_of_the_mean_size": null, "mean_absolute_difference_in_changes_between_members_as_percent_of_their_mean_size": null}}}, {"quantity": "the polar phase's gap, in eV", "methods_and_checks": ["DFT, from structures that the learned potential PET-MAD proposed. Each semilocal functional has its own relaxations, and any other method is a single point on those of r²SCAN+rVV10. A film is a bulk cell, strained from its own composition's stress-free polar phase. The gap counts a defect's level. The nearest checks against measurements follow. The HSE06 gap, against a film of Hf0.5Zr0.5O2: 6% too high on 1 value (mark 10%). This met our marks."], "members": [{"member": "n = 0 (Zr32O64)", "r²SCAN+rVV10": 4.4, "r²SCAN": 4.4, "PBEsol": 3.87, "LDA": 3.9, "HSE06": 5.52, "G₀W₀@r²SCAN": 5.76}, {"member": "n = 1 (Zr30La2O63)", "r²SCAN+rVV10": 3.84, "r²SCAN": 3.88, "PBEsol": 3.39, "LDA": 3.37, "HSE06": 4.9}, {"member": "n = 2 (Zr28La4O62)", "note": "The polar phase isn't kept in LDA. Its own record lists a doubt. The cell that is listed as the polar phase is strongly distorted, and lies 39% of the way to the tetragonal phase.", "r²SCAN+rVV10": 4.04, "r²SCAN": 4.09, "PBEsol": 3.58, "HSE06": 5.16}], "agreement": {"margin": 0.03, "all methods": {"on_each_member's_sign": {"agree": 3, "disagree": 0}, "on_each_pair's_order": {"agree": 3, "disagree": 0}}, "r²SCAN against r²SCAN+rVV10": {"on_each_member's_sign": {"agree": 3, "disagree": 0}, "on_each_pair's_order": {"agree": 3, "disagree": 0}, "mean_difference": 0.03, "mean_absolute_difference_as_percent_of_the_mean_size": 0.7, "mean_absolute_difference_in_changes_between_members_as_percent_of_their_mean_size": 8.9}, "PBEsol against r²SCAN+rVV10": {"on_each_member's_sign": {"agree": 3, "disagree": 0}, "on_each_pair's_order": {"agree": 3, "disagree": 0}, "mean_difference": -0.48, "mean_absolute_difference_as_percent_of_the_mean_size": 11.7, "mean_absolute_difference_in_changes_between_members_as_percent_of_their_mean_size": 14.3}, "HSE06 against r²SCAN+rVV10": {"on_each_member's_sign": {"agree": 3, "disagree": 0}, "on_each_pair's_order": {"agree": 3, "disagree": 0}, "mean_difference": 1.1, "mean_absolute_difference_as_percent_of_the_mean_size": 26.9, "mean_absolute_difference_in_changes_between_members_as_percent_of_their_mean_size": 10.7}, "LDA against r²SCAN+rVV10": {"on_each_member's_sign": {"agree": 2, "disagree": 0}, "on_each_pair's_order": {"agree": 1, "disagree": 0}, "mean_difference": -0.485, "mean_absolute_difference_in_changes_between_members_as_percent_of_their_mean_size": 5.4}}}, {"quantity": "the barrier to uniform reversal by the tetragonal structure, in meV per formula unit", "methods_and_checks": ["DFT, from structures that the learned potential PET-MAD proposed. Each semilocal functional has its own relaxations, and any other method is a single point on those of r²SCAN+rVV10. A film is a bulk cell, strained from its own composition's stress-free polar phase. A barrier is its top over the starting state, so it leaves out the larger climb from any lower structure on the way. Barriers have no measured values. The nearest checks against measurements follow, for r²SCAN+rVV10. The steepest slope of a uniform reversal's energy against its polarisation, on the route where it's least, against the coercive fields along c of (111) HfO2 films with Ce, Y or Zr: 7.7 times as large on 5 values (mark 50%). This missed our marks. Films switch by nuclei and moving walls."], "members": [{"member": "n = 0 (Zr32O64)", "r²SCAN+rVV10": 44.1, "r²SCAN": 42.4, "PBEsol": 43.7, "LDA": 42.1, "HSE06": 42.5, "RPA@r²SCAN": 48.1}, {"member": "n = 1 (Zr30La2O63)", "note": "Its own record lists a doubt. In LDA, the reversed state of the route by the tetragonal structure relaxed to a structure nearer to the tetragonal phase.", "r²SCAN+rVV10": 44.3, "r²SCAN": 42.7, "PBEsol": 40.5, "HSE06": 41.2}, {"member": "n = 2 (Zr28La4O62)", "note": "No value, as the reversed state relaxed to a structure nearer to the tetragonal phase."}], "agreement": {"margin": 2.0, "all methods": {"on_each_member's_sign": {"agree": 2, "disagree": 0}, "on_each_pair's_order": {"agree": 0, "disagree": 0, "too_close_to_tell": 1}}, "r²SCAN against r²SCAN+rVV10": {"on_each_member's_sign": {"agree": 2, "disagree": 0}, "on_each_pair's_order": {"agree": 0, "disagree": 0, "too_close_to_tell": 1}, "mean_difference": -1.65, "mean_absolute_difference_as_percent_of_the_mean_size": 3.7, "mean_absolute_difference_in_changes_between_members_as_percent_of_their_mean_size": null}, "PBEsol against r²SCAN+rVV10": {"on_each_member's_sign": {"agree": 2, "disagree": 0}, "on_each_pair's_order": {"agree": 0, "disagree": 0, "too_close_to_tell": 1}, "mean_difference": -2.1, "mean_absolute_difference_as_percent_of_the_mean_size": 4.8, "mean_absolute_difference_in_changes_between_members_as_percent_of_their_mean_size": null}, "HSE06 against r²SCAN+rVV10": {"on_each_member's_sign": {"agree": 2, "disagree": 0}, "on_each_pair's_order": {"agree": 0, "disagree": 0, "too_close_to_tell": 1}, "mean_difference": -2.35, "mean_absolute_difference_as_percent_of_the_mean_size": 5.3, "mean_absolute_difference_in_changes_between_members_as_percent_of_their_mean_size": null}}}, {"quantity": "the barrier to uniform reversal across the cation planes, in meV per formula unit", "methods_and_checks": ["DFT, from structures that the learned potential PET-MAD proposed. Each semilocal functional has its own relaxations, and any other method is a single point on those of r²SCAN+rVV10. A film is a bulk cell, strained from its own composition's stress-free polar phase. A barrier is its top over the starting state, so it leaves out the larger climb from any lower structure on the way. Barriers have no measured values. The nearest checks against measurements follow, for r²SCAN+rVV10. The steepest slope of a uniform reversal's energy against its polarisation, on the route where it's least, against the coercive fields along c of (111) HfO2 films with Ce, Y or Zr: 7.7 times as large on 5 values (mark 50%). This missed our marks. Films switch by nuclei and moving walls."], "members": [{"member": "n = 0 (Zr32O64)", "r²SCAN+rVV10": 131.6, "r²SCAN": 145.5, "PBEsol": 137.2, "LDA": 133.0, "HSE06": 166.8, "RPA@r²SCAN": 146.4}, {"member": "n = 1 (Zr30La2O63)", "r²SCAN+rVV10": 126.3, "r²SCAN": 137.7, "PBEsol": 129.1, "LDA": 126.9, "HSE06": 155.7}, {"member": "n = 2 (Zr28La4O62)", "note": "No value, as the reversed state relaxed to a structure nearer to the tetragonal phase."}], "agreement": {"margin": 2.0, "all methods": {"on_each_member's_sign": {"agree": 2, "disagree": 0}, "on_each_pair's_order": {"agree": 1, "disagree": 0}}, "r²SCAN against r²SCAN+rVV10": {"on_each_member's_sign": {"agree": 2, "disagree": 0}, "on_each_pair's_order": {"agree": 1, "disagree": 0}, "mean_difference": 12.6, "mean_absolute_difference_as_percent_of_the_mean_size": 9.8, "mean_absolute_difference_in_changes_between_members_as_percent_of_their_mean_size": 47.2}, "PBEsol against r²SCAN+rVV10": {"on_each_member's_sign": {"agree": 2, "disagree": 0}, "on_each_pair's_order": {"agree": 1, "disagree": 0}, "mean_difference": 4.2, "mean_absolute_difference_as_percent_of_the_mean_size": 3.3, "mean_absolute_difference_in_changes_between_members_as_percent_of_their_mean_size": 52.8}, "LDA against r²SCAN+rVV10": {"on_each_member's_sign": {"agree": 2, "disagree": 0}, "on_each_pair's_order": {"agree": 1, "disagree": 0}, "mean_difference": 1.0, "mean_absolute_difference_as_percent_of_the_mean_size": 0.8, "mean_absolute_difference_in_changes_between_members_as_percent_of_their_mean_size": 15.1}, "HSE06 against r²SCAN+rVV10": {"on_each_member's_sign": {"agree": 2, "disagree": 0}, "on_each_pair's_order": {"agree": 1, "disagree": 0}, "mean_difference": 32.3, "mean_absolute_difference_as_percent_of_the_mean_size": 25.0, "mean_absolute_difference_in_changes_between_members_as_percent_of_their_mean_size": 109.4}}}, {"quantity": "the barrier on the lowest free path found, in meV per formula unit", "methods_and_checks": ["DFT, from structures that the learned potential PET-MAD proposed. Each semilocal functional has its own relaxations, and any other method is a single point on those of r²SCAN+rVV10. A film is a bulk cell, strained from its own composition's stress-free polar phase. A barrier is its top over the starting state, so it leaves out the larger climb from any lower structure on the way. On a free path the rows of atoms needn't reverse in step, so its barrier depends on the cell's size. The main method is r²SCAN+rVV10. The other methods have only the saddle that is highest in the main one. Barriers have no measured values. The nearest checks against measurements follow, for r²SCAN+rVV10. The steepest slope of a uniform reversal's energy against its polarisation, on the route where it's least, against the coercive fields along c of (111) HfO2 films with Ce, Y or Zr: 7.7 times as large on 5 values (mark 50%). This missed our marks. Films switch by nuclei and moving walls."], "members": [{"member": "n = 0 (Zr32O64)", "r²SCAN+rVV10": 33.6, "r²SCAN": 34.6, "PBEsol": 30.7, "LDA": 32.9, "HSE06": 37.9}, {"member": "n = 1 (Zr30La2O63)", "note": "Its own record lists a doubt. In PBEsol no saddle was found near the free path's top, so it has no value there.", "r²SCAN+rVV10": 26.1, "r²SCAN": 24.9, "LDA": 19.2, "HSE06": 24.2}, {"member": "n = 2 (Zr28La4O62)", "note": "No value, for a reason that its own record gives."}], "agreement": {"margin": 2.0, "all methods": {"on_each_member's_sign": {"agree": 2, "disagree": 0}, "on_each_pair's_order": {"agree": 1, "disagree": 0}}, "r²SCAN against r²SCAN+rVV10": {"on_each_member's_sign": {"agree": 2, "disagree": 0}, "on_each_pair's_order": {"agree": 1, "disagree": 0}, "mean_difference": -0.1, "mean_absolute_difference_as_percent_of_the_mean_size": 3.7, "mean_absolute_difference_in_changes_between_members_as_percent_of_their_mean_size": 29.3}, "LDA against r²SCAN+rVV10": {"on_each_member's_sign": {"agree": 2, "disagree": 0}, "on_each_pair's_order": {"agree": 1, "disagree": 0}, "mean_difference": -3.8, "mean_absolute_difference_as_percent_of_the_mean_size": 12.7, "mean_absolute_difference_in_changes_between_members_as_percent_of_their_mean_size": 82.7}, "HSE06 against r²SCAN+rVV10": {"on_each_member's_sign": {"agree": 2, "disagree": 0}, "on_each_pair's_order": {"agree": 1, "disagree": 0}, "mean_difference": 1.2, "mean_absolute_difference_as_percent_of_the_mean_size": 10.4, "mean_absolute_difference_in_changes_between_members_as_percent_of_their_mean_size": 82.7}}}, {"quantity": "the polarisation that reverses by the tetragonal structure, in μC/cm²", "methods_and_checks": ["DFT, from structures that the learned potential PET-MAD proposed. Each semilocal functional has its own relaxations, and any other method is a single point on those of r²SCAN+rVV10. A film is a bulk cell, strained from its own composition's stress-free polar phase. The nearest checks against measurements follow, for r²SCAN+rVV10. The polarisation by the tetragonal route, against spontaneous ones inferred from Y-doped HfO2 films: 12% off on 3 values (mark 20%). This met our marks. That polarisation, against √3 times the remanent one of (111) HfO2 films with Ce, Y or Zr: 2.1 times as large on 5 values (mark 20%); the changes are 46% off; 2 of 2 go the right way. This missed our marks. A remanent value counts only the part of a film that is polar and switches."], "members": [{"member": "n = 0 (Zr32O64)", "r²SCAN+rVV10": 53.7, "r²SCAN": 51.7, "PBEsol": 54.5, "LDA": 56.4}, {"member": "n = 1 (Zr30La2O63)", "note": "Its own record lists a doubt. In LDA, the reversed state of the route by the tetragonal structure relaxed to a structure nearer to the tetragonal phase.", "r²SCAN+rVV10": 44.3, "r²SCAN": 43.2, "PBEsol": 45.7}, {"member": "n = 2 (Zr28La4O62)", "note": "No value, as the reversed state relaxed to a structure nearer to the tetragonal phase."}], "agreement": {"margin": 0.3, "all methods": {"on_each_member's_sign": {"agree": 2, "disagree": 0}, "on_each_pair's_order": {"agree": 1, "disagree": 0}}, "r²SCAN against r²SCAN+rVV10": {"on_each_member's_sign": {"agree": 2, "disagree": 0}, "on_each_pair's_order": {"agree": 1, "disagree": 0}, "mean_difference": -1.55, "mean_absolute_difference_as_percent_of_the_mean_size": 3.2, "mean_absolute_difference_in_changes_between_members_as_percent_of_their_mean_size": 9.6}, "PBEsol against r²SCAN+rVV10": {"on_each_member's_sign": {"agree": 2, "disagree": 0}, "on_each_pair's_order": {"agree": 1, "disagree": 0}, "mean_difference": 1.1, "mean_absolute_difference_as_percent_of_the_mean_size": 2.2, "mean_absolute_difference_in_changes_between_members_as_percent_of_their_mean_size": 6.4}}}, {"quantity": "the polarisation that reverses across the cation planes, in μC/cm²", "methods_and_checks": ["DFT, from structures that the learned potential PET-MAD proposed. Each semilocal functional has its own relaxations, and any other method is a single point on those of r²SCAN+rVV10. A film is a bulk cell, strained from its own composition's stress-free polar phase. The nearest checks against measurements follow, for r²SCAN+rVV10. The polarisation by the tetragonal route, against spontaneous ones inferred from Y-doped HfO2 films: 12% off on 3 values (mark 20%). This met our marks. That polarisation, against √3 times the remanent one of (111) HfO2 films with Ce, Y or Zr: 2.1 times as large on 5 values (mark 20%); the changes are 46% off; 2 of 2 go the right way. This missed our marks. A remanent value counts only the part of a film that is polar and switches."], "members": [{"member": "n = 0 (Zr32O64)", "r²SCAN+rVV10": 66.4, "r²SCAN": 67.8, "PBEsol": 66.2, "LDA": 66.1}, {"member": "n = 1 (Zr30La2O63)", "r²SCAN+rVV10": 65.5, "r²SCAN": 67.0, "PBEsol": 65.9, "LDA": 65.9}, {"member": "n = 2 (Zr28La4O62)", "note": "No value, as the reversed state relaxed to a structure nearer to the tetragonal phase."}], "agreement": {"margin": 0.3, "all methods": {"on_each_member's_sign": {"agree": 2, "disagree": 0}, "on_each_pair's_order": {"agree": 0, "disagree": 0, "too_close_to_tell": 1}}, "r²SCAN against r²SCAN+rVV10": {"on_each_member's_sign": {"agree": 2, "disagree": 0}, "on_each_pair's_order": {"agree": 1, "disagree": 0}, "mean_difference": 1.45, "mean_absolute_difference_as_percent_of_the_mean_size": 2.2, "mean_absolute_difference_in_changes_between_members_as_percent_of_their_mean_size": 11.1}, "PBEsol against r²SCAN+rVV10": {"on_each_member's_sign": {"agree": 2, "disagree": 0}, "on_each_pair's_order": {"agree": 0, "disagree": 0, "too_close_to_tell": 1}, "mean_difference": 0.1, "mean_absolute_difference_as_percent_of_the_mean_size": 0.5, "mean_absolute_difference_in_changes_between_members_as_percent_of_their_mean_size": 66.7}, "LDA against r²SCAN+rVV10": {"on_each_member's_sign": {"agree": 2, "disagree": 0}, "on_each_pair's_order": {"agree": 0, "disagree": 0, "too_close_to_tell": 1}, "mean_difference": 0.05, "mean_absolute_difference_as_percent_of_the_mean_size": 0.5, "mean_absolute_difference_in_changes_between_members_as_percent_of_their_mean_size": 77.8}}}]}